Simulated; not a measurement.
{"formula": "HfRh2Al5", "space_group": "I4/mmm", "property": "orbital make-up of the electronic states", "method": {"name": "r²SCAN, with Löwdin's projections of the states", "program": "our DFT code", "known_error": "In our tests on 61 crystals, our DFT code and VASP agreed within 0.05 eV on a centre and 1 point on a share nine times in ten, but another choice of orbitals often changes a share by 10 to 60% of itself, and typically moves a centre by 0.1 eV, or by 0.3 for an early metal's d and 0.7 for a metal's p."}, "notes": ["Our DFT code projects the states on free atoms' orbitals, made orthogonal by Löwdin's method, and our own script averages over energy, so counts and shares are approximate.", "A shell's centre is the mean energy of the middle 80% of its filled states, over all its element's atoms, and its marks are the means around their 10% and 90% points. Its count includes its share of the bonds, so a formally empty shell has one too.", "Energies are from the Fermi level, and states are counted down to −12 eV, or −17 for Hf 5d and Al 3p. A shell may have gaps between its marks, so its centre is a mean and needn't be a level. Weight in a distant band can pull a mark far out, and the centre too.", "Densities of states are of both spins, and are converged to about 5%, except beside narrow peaks and in dips. Those at the Fermi level are averaged over about 0.1 eV, so beside a steep edge they take in its tail.", "The rest of the states lies in shells that aren't named, such as most elements' outer s, or in no orbital, as between the atoms. Most metals' empty p shells aren't projected on, so their neighbours' counts and shares take in part of that weight.", "These states are calculated without spin–orbit coupling, which would split Hf 5d."], "values": {"filled_shells": {"Hf 5d": {"electrons_per_atom": 3.5, "centre_eV": -2.28, "lower_mark_eV": -5.8, "upper_mark_eV": -0.4}, "Rh 4d": {"electrons_per_atom": 8.5, "centre_eV": -3.21, "lower_mark_eV": -5.5, "upper_mark_eV": -1.4}, "Al 3p": {"electrons_per_atom": 2.1, "centre_eV": -3.89, "lower_mark_eV": -7.7, "upper_mark_eV": -0.9}}, "states_at_the_fermi_level_per_eV_per_atom": 0.48, "mean_states_per_eV_per_atom_in_ranges_from_the_fermi_level": {"−1.5 to 0 eV": 0.46, "−0.3 to 0 eV": 0.34, "0 to 0.3 eV": 0.42, "0 to 1.5 eV": 0.28}, "shares_at_the_fermi_level_percent": {"Rh 4d": 36, "Hf 5d": 29, "Al 3p": 27, "the rest": 7}, "states_at_the_fermi_level_per_eV_per_atom_of_its_element": {"Hf 5d": 1.13, "Rh 4d": 0.71, "Al 3p": 0.21}}, "structure": {"cell": {"a": 4.06, "c": 14.858}, "sites": [["Hf", "2a", 0, 0, 0], ["Rh", "4e", 0, 0, 0.2385], ["Al", "2b", 0, 0, 0.5], ["Al", "8g", 0, 0.5, 0.1441]], "relaxed_in": "r²SCAN", "starting_structure": "a calculated one from the Alexandria database"}, "ground_state": {"method": "r²SCAN", "program": "our DFT code", "energy_above_hull_meV_per_atom": 69, "magnetic_order": "none"}, "notes_on_the_results": {"notes": ["Within 1.5 eV of the Fermi level the density of states, per eV and atom and averaged over about 0.1 eV, is highest (0.63) at −1.30 eV. Within 1.5 eV of the Fermi level it is lowest (0.11) at +0.65 eV."]}, "run_times": {"this_property": ["Our DFT code, r²SCAN single point with density of states (8 atoms, 9×9×9 k-mesh, 17×17×17 k-mesh for the density of states): 13 s on 16 vCPUs (AMD EPYC)."]}}